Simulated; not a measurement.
{"formula": "MnZn6", "space_group": "Fm-3m", "property": "orbital make-up of the electronic states", "method": {"name": "r²SCAN, with Löwdin's projections of the states", "program": "our DFT code", "known_error": "In our tests on 61 crystals, our DFT code and VASP agreed within 0.05 eV on a centre and 1 point on a share nine times in ten, but another choice of orbitals often changes a share by 10 to 60% of itself, and typically moves a centre by 0.1 eV, or by 0.3 for an early metal's d and 0.7 for a metal's p."}, "notes": ["Our DFT code projects the states on free atoms' orbitals, made orthogonal by Löwdin's method, and our own script averages over energy, so counts and shares are approximate.", "A shell's centre is the mean energy of the middle 80% of its filled states, over all its element's atoms, and its marks are the means around their 10% and 90% points. Its count includes its share of the bonds, so a formally empty shell has one too.", "In our tests against measurement (in arXiv:1505.05245 and arXiv:2007.11150), r²SCAN put the d states of Zn and Cd 1.6 to 3.2 eV too high.", "Energies are from the Fermi level, and states are counted down to −12 eV, or −17 for Zn 3d. A shell may have gaps between its marks, so its centre is a mean and needn't be a level. Weight in a distant band can pull a mark far out, and the centre too.", "Densities of states are of both spins, and are converged to about 5%, except beside narrow peaks and in dips. Those at the Fermi level are averaged over about 0.1 eV, so beside a steep edge they take in its tail.", "The remaining notes are on the crystal's structure and ground state.", "r²SCAN can give a metal moments that are too large, or that the real one lacks, and can choose the wrong order."], "caution": "Some of these results are doubtful; see the notes after them.", "values": {"filled_shells": {"Mn 3d": {"electrons_per_atom": 6.1, "centre_eV": -2.53, "lower_mark_eV": -4.2, "upper_mark_eV": -0.7}, "Zn 3d": {"electrons_per_atom": 10.0, "centre_eV": -7.71, "lower_mark_eV": -8.3, "upper_mark_eV": -7.1}}, "states_at_the_fermi_level_per_eV_per_atom": 0.19, "mean_states_per_eV_per_atom_in_ranges_from_the_fermi_level": {"−1.5 to 0 eV": 0.36, "−0.3 to 0 eV": 0.25, "0 to 0.3 eV": 0.21, "0 to 1.5 eV": 0.36}, "shares_at_the_fermi_level_percent": {"Mn 3d": 32, "Zn 3d": 2, "the rest": 66}, "states_at_the_fermi_level_per_eV_per_atom_of_its_element": {"Mn 3d": 0.42, "Zn 3d": 0.004}}, "structure": {"cell": {"a": 7.492}, "sites": [["Mn", "4a", 0, 0, 0], ["Zn", "24d", 0, 0.25, 0.25]], "relaxed_in": "r²SCAN", "starting_structure": "a calculated one, made by putting other elements into a structure from the Materials Project or the Crystallography Open Database and relaxing it with the learned potential PET-OMat"}, "ground_state": {"method": "r²SCAN", "program": "our DFT code", "energy_above_hull_meV_per_atom": 19, "magnetic_order": "antiferromagnetic"}, "notes_on_the_results": {"notes": ["Within 1.5 eV of the Fermi level the density of states, per eV and atom and averaged over about 0.1 eV, is highest (0.66) at +0.95 eV. It stays above half of that from +0.63 to +1.23 eV. Within 1.5 eV of the Fermi level it is lowest (0.19) at the Fermi level.", "The rest of the states lies in shells that aren't named, such as most elements' outer s, or in no orbital, as between the atoms. At the Fermi level it is so large that the named shells are a poor description. Most metals' empty p shells aren't projected on, so their neighbours' counts and shares take in part of that weight.", "The remaining notes are on the crystal's structure and ground state.", "In its magnetic order, a distortion strains the crystal by up to 2.6%, which is averaged out in the structure that is given."]}, "run_times": {"this_property": ["Our DFT code, r²SCAN single point with density of states (14 atoms, 245 k-points, 1,296-point k-mesh for the density of states, spin-polarised): 28 s on 16 vCPUs (AMD EPYC)."]}}